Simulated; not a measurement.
{"formula": "FePd5Zn2", "space_group": "Pbam", "property": "relaxed structure and formation energy", "method": {"name": "r²SCAN", "program": "dft", "known_error": "On magnetic metals in our tests, it missed measured formation enthalpies by 0.08 eV per atom and volumes by 2% on average. Its competing phases and elements may have used any of our builds. Put on one zero, their energies agreed within 0.13 meV per atom in nine of ten, but about one magnetic run in fifty ended in another state."}, "notes": ["A learned potential took the relaxation's first steps, and DFT finished it. No distortion of lower symmetry was looked for, except any that an order of spins or orbitals brings, so the crystal may be unstable against one.", "The hull is built from a list of measured and predicted phases of these elements, in the same method. Most of those were relaxed by a learned potential and then loosely by DFT, which in a few left the potential's cell as it was.", "In our tests the cohesive energies of 22 transition metals missed by 0.4 eV per atom on average, and a compound carries its elements' errors in proportion.", "The states at the Fermi level are averaged over about 0.1 eV.", "A label such as Pd1 counts that element's sites, in the structure's order.", "The formation energy is relative to ferromagnetic bcc Fe, fcc Pd (ferromagnetic in r²SCAN, unlike the real metal; the moments lower that metal by about 10 meV per Pd atom) and hcp Zn.", "Our list of phases has no other structure of this formula, so none was compared.", "r²SCAN puts the magnetic metals Cr, Fe and Co too low in energy beside many of their compounds, so one that has been made can seem unstable, most of all where that element is among its competing phases. In our tests, the formation energies of CoSb, Co₂P, Zr₂Co, HfCo₂, FeGe, FeSi and Cr₃Si lay about 0.1 to 0.2 eV per atom above measured ones, but those of Pt's alloys with Cr or Fe (CrPt₃, FePt, FePt₃ and Fe₃Pt) lay about as far below.", "r²SCAN can give a metal moments that are too large, or that the real one lacks, and can choose the wrong order."], "caution": "Some of these results are doubtful; see the notes after them.", "values": {"formation_energy_eV_per_atom": -0.368, "energy_above_hull_meV_per_atom": 24, "cohesive_energy_eV_per_atom": 3.88, "band_gap_eV": 0.0, "states_at_fermi_level_per_eV_per_atom": 0.37, "unenhanced_sommerfeld_coefficient_mJ_per_K2_per_mol_of_atoms": 0.87, "density_g_per_cm3": 10.44, "volume_Å3_per_atom": 14.29, "magnetic_order": "antiferromagnetic", "kind_of_order_is_decided_in_this_method": false, "net_moment_μB_per_formula_unit": 0.0, "dimensions_of_bonding": 3, "is_polar": false, "nearest_neighbours_Å": {"Fe–Pd": 2.49, "Pd–Zn": 2.6}, "neighbours": {"Fe": "8 Pd (2 at 2.49, 4 at 2.56 and 2 at 2.66 Å) [cube]", "Pd1": "4 Zn at 2.62 Å, 2 Fe at 2.66 Å and 8 Pd (2 at 2.81, 4 at 2.99 and 2 at 3.07 Å)", "Pd2": "1 Fe at 2.49 Å, 4 Zn (2 at 2.60 and 2 at 2.97 Å) and 8 Pd at 2.68 to 3.07 Å", "Pd3": "2 Fe at 2.56 Å, 4 Zn at 2.61 to 2.71 Å and 7 Pd at 2.82 to 2.99 Å", "Zn": "10 Pd at 2.60 to 2.97 Å"}, "shortest_distances_of_other_pairs_Å": {"Fe–Zn": 3.09, "Zn–Zn": 3.13}, "lowest_mixture_of_other_formulas": [{"formula": "Pd5Zn3", "space_group": "Pbam", "share_of_atoms": 0.667, "formation_energy_eV_per_atom": -0.512, "structure_is_by_analogy": true}, {"formula": "FePd2", "space_group": "I4/mmm", "share_of_atoms": 0.3, "formation_energy_eV_per_atom": -0.161, "structure_is_from": "Alexandria"}, {"formula": "Fe3Pd", "space_group": "P4/nmm", "share_of_atoms": 0.033, "formation_energy_eV_per_atom": -0.07, "structure_is_from": "our own calculations"}], "energy_above_that_mixture_meV_per_atom": 24}, "structure": {"cell": {"a": 5.321, "b": 10.197, "c": 4.213}, "sites": [["Fe", "2a", 0, 0, 0], ["Pd", "2c", 0, 0.5, 0], ["Pd", "4g", 0.1378, 0.2338, 0], ["Pd", "4h", 0.165, 0.8862, 0.5], ["Zn", "4h", 0.1558, 0.63, 0.5]], "relaxed_in": "r²SCAN", "before_relaxation": {"source": "a calculated one from the Alexandria database", "space_group": "Pbam", "cell": {"a": 5.386, "b": 10.394, "c": 4.201}, "sites": [["Fe", "2a", 0, 0, 0], ["Pd", "2c", 0, 0.5, 0], ["Pd", "4g", 0.1193, 0.2353, 0], ["Pd", "4h", 0.1736, 0.8878, 0.5], ["Zn", "4h", 0.1642, 0.6324, 0.5]]}}, "notes_on_the_results": {"notes": ["The magnetic order is undecided, since the lowest states are too close to rank with confidence."]}, "run_times": {"relaxation_and_ground_state": ["The learned potential PET-OMat, first guess at the structure, which DFT may not use (16 atoms): 7 s on 4 vCPUs (AMD EPYC).", "r²SCAN single point, 2 runs (16 atoms): 16 s (48 k-points, spin-polarised) and 23 s (168 k-points, light settings) on 4 vCPUs.", "r²SCAN single point, 16 runs (spin-polarised): from 15 s (16 atoms, 180 k-points, light settings) to 2.3 min (32 atoms, 216 k-points) on 16 vCPUs (Intel Xeon), summing to 14 min.", "r²SCAN relaxation, 3 runs (16 atoms, spin-polarised): from 62 s (168 k-points, 6 steps) to 1.8 min (378 k-points, 5 steps) on 16 vCPUs (Intel Xeon), summing to 4.0 min.", "r²SCAN single point with band energies (32 atoms, 216 k-points, bands at 117 k-points, spin-polarised): 6.8 min on 16 vCPUs (Intel Xeon).", "Together these used 6.7 vCPU-hours."]}}